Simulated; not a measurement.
{"formula": "C22H38O6", "space_group": "P1", "property": "Bader charges", "method": {"name": "r²SCAN+rVV10, with Bader's analysis of the density", "program": "our DFT code", "known_error": "In our tests on over 100 crystals, our DFT code's and VASP's mean charges of an element differed by 0.01 e in the median, and by about 0.3 e at most, in perchlorates, where our DFT code's match a calculation with all the electrons."}, "notes": ["Sites are numbered by element in the order of the structure's list, and are given only where an element's atoms differ by 0.05 e or more.", "A Bader charge is not an oxidation state: in a salt it's usually smaller, and in an alloy it also counts how the atoms share the space.", "Our own script averages the atoms' charges, and gives any maximum of the density on a bond between two like atoms of a non-metal or metalloid to those atoms.", "The remaining notes are on the crystal's structure and ground state.", "In a crystal of molecules, the gap in r²SCAN+rVV10 was typically 35 to 45% narrower than by G₀W₀ in our tests."], "values": {"mean_charges_e": {"C": 0.23, "H": 0.05, "O": -1.14}, "charges_of_unlike_sites_e": {"C1": 0.42, "C2": 0.03, "C3": -0.07, "C4": 0.49, "C5": 0.03, "C6": 0.53, "C7": -0.06, "C8": 0.02, "C9": 0.03, "C10": 0.03, "C11": 0.03, "C12": 0.03, "C13": 0.03, "C14": -0.05, "C15": 0.52, "C16": 0.03, "C17": 0.47, "C18": -0.07, "C19": 0.03, "C20": 0.49, "C21": 1.01, "C22": 1.03, "H1": 0.05, "H2": -0.02, "H3": 0.05, "H4": -0.01, "H5": 0.05, "H6": 0.04, "H7": 0.02, "H8": -0.02, "H9": -0.01, "H10": 0.01, "H11": -0.02, "H12": 0.0, "H13": -0.01, "H14": 0.08, "H15": 0.06, "H16": 0.06, "H17": -0.01, "H18": -0.01, "H19": -0.01, "H20": 0.02, "H21": 0.62, "H22": -0.01, "H23": -0.01, "H24": 0.02, "H25": 0.61, "H26": 0.05, "H27": 0.05, "H28": -0.02, "H29": 0.05, "H30": -0.01, "H31": 0.0, "H32": 0.0, "H33": 0.03, "H34": 0.0, "H35": 0.0, "H36": 0.12, "H37": -0.01, "H38": 0.0, "O1": -1.12, "O2": -1.16, "O3": -1.17, "O4": -1.12, "O5": -1.11, "O6": -1.12}, "mean_basin_volumes_Å3": {"C": 8.2, "H": 6.3, "O": 14.9}}, "structure": {"cell": {"a": 4.582, "b": 5.483, "c": 20.772, "alpha": 88.06, "beta": 84.67, "gamma": 78.47}, "sites": [["C", "1a", 0, 0, 0], ["C", "1a", 0.0306, 0.8173, 0.5818], ["C", "1a", 0.0433, 0.5685, 0.0726], ["C", "1a", 0.132, 0.9431, 0.6368], ["C", "1a", 0.1544, 0.4629, 0.5029], ["C", "1a", 0.1702, 0.7643, 0.9674], ["C", "1a", 0.2094, 0.5554, 0.0163], ["C", "1a", 0.2725, 0.6091, 0.5522], ["C", "1a", 0.2742, 0.1218, 0.4189], ["C", "1a", 0.3928, 0.2613, 0.4697], ["C", "1a", 0.3927, 0.7819, 0.3345], ["C", "1a", 0.5122, 0.9218, 0.3851], ["C", "1a", 0.5104, 0.4348, 0.2519], ["C", "1a", 0.5548, 0.5023, 0.7832], ["C", "1a", 0.5964, 0.2997, 0.8338], ["C", "1a", 0.6306, 0.5808, 0.301], ["C", "1a", 0.6424, 0.1012, 0.1676], ["C", "1a", 0.7256, 0.484, 0.7275], ["C", "1a", 0.7515, 0.2283, 0.2213], ["C", "1a", 0.7766, 0.0642, 0.8037], ["C", "1a", 0.7984, 0.787, 0.09], ["C", "1a", 0.9733, 0.2652, 0.7124], ["H", "1a", 0.0525, 0.7144, 0.9277], ["H", "1a", 0.052, 0.5923, 0.466], ["H", "1a", 0.0754, 0.4183, 0.1082], ["H", "1a", 0.0918, 0.0368, 0.4414], ["H", "1a", 0.1841, 0.3259, 0.6971], ["H", "1a", 0.1421, 0.0615, 0.0331], ["H", "1a", 0.1945, 0.808, 0.6758], ["H", "1a", 0.1742, 0.2557, 0.3827], ["H", "1a", 0.2106, 0.6974, 0.3575], ["H", "1a", 0.3289, 0.0239, 0.621], ["H", "1a", 0.2922, 0.9145, 0.2981], ["H", "1a", 0.3657, 0.4816, 0.5904], ["H", "1a", 0.3264, 0.3545, 0.2755], ["H", "1a", 0.3817, 0.3926, 0.0038], ["H", "1a", 0.3773, 0.2627, 0.8528], ["H", "1a", 0.3827, 0.6674, 0.7935], ["H", "1a", 0.4591, 0.6877, 0.5292], ["H", "1a", 0.4133, 0.5627, 0.2141], ["H", "1a", 0.4911, 0.1286, 0.5063], ["H", "1a", 0.4515, 0.0159, 0.1852], ["H", "1a", 0.5528, 0.8595, 0.9734], ["H", "1a", 0.5764, 0.345, 0.4471], ["H", "1a", 0.6123, 0.7882, 0.4213], ["H", "1a", 0.5697, 0.2361, 0.1292], ["H", "1a", 0.6459, 0.5314, 0.9008], ["H", "1a", 0.5854, 0.7287, 0.1045], ["H", "1a", 0.6361, 0.9875, 0.7733], ["H", "1a", 0.6947, 1.0066, 0.3625], ["H", "1a", 0.6954, 0.6309, 0.691], ["H", "1a", 0.7341, 0.4513, 0.3377], ["H", "1a", 0.8103, 0.6649, 0.2767], ["H", "1a", 0.8308, 0.0899, 0.2583], ["H", "1a", 0.8534, 0.9261, 0.8406], ["H", "1a", 0.8338, 0.7413, 0.5993], ["H", "1a", 0.9448, 0.3062, 0.2022], ["H", "1a", 0.9283, 0.1468, 0.9649], ["H", "1a", 0.958, 0.9567, 0.5445], ["H", "1a", 0.9741, 0.3791, 0.527], ["O", "1a", 0.0396, 0.1095, 0.7664], ["O", "1a", 0.4493, 0.8088, 0.9383], ["O", "1a", 0.7509, 0.368, 0.8854], ["O", "1a", 0.734, 0.9511, 0.0362], ["O", "1a", 0.8924, 0.1357, 0.6608], ["O", "1a", 0.882, 0.9117, 0.1412]], "relaxed_in": "r²SCAN+rVV10", "starting_structure": "a measured one from the Crystallography Open Database"}, "ground_state": {"method": "r²SCAN+rVV10", "program": "our DFT code", "energy_above_hull_meV_per_atom": 156, "magnetic_order": "none"}, "run_times": {"this_property": ["Our DFT code, r²SCAN+rVV10 single point with Bader charges (66 atoms, 84 k-points): 47 s on 16 vCPUs (AMD EPYC)."]}}